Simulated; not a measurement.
{"formula": "Sr2Ni3RhGe4", "space_group": "P-4m2", "property": "Bader charges", "method": {"name": "r²SCAN, with Bader's analysis of the density", "program": "our DFT code", "known_error": "In our tests on over 100 crystals, our DFT code's and VASP's mean charges of an element differed by 0.01 e in the median, and by about 0.3 e at most, in perchlorates, where our DFT code's match a calculation with all the electrons."}, "notes": ["Sites are numbered by element in the order of the structure's list, and are given only where an element's atoms differ by 0.05 e or more.", "A Bader charge is not an oxidation state: in a salt it's usually smaller, and in an alloy it also counts how the atoms share the space.", "Our own script averages the atoms' charges, and gives any maximum of the density on a bond between two like atoms of a non-metal or metalloid to those atoms.", "Electrons between the atoms, as in an electride, count as an atom's unless the density has a maximum there."], "caution": "The crystal's structure or ground state is in some doubt; see the notes after the results.", "structure": {"cell": {"a": 4.169, "c": 10.093}, "sites": [["Sr", "2g", 0, 0.5, 0.2552], ["Ni", "1a", 0, 0, 0], ["Ni", "2g", 0, 0.5, 0.6217], ["Rh", "1b", 0.5, 0.5, 0], ["Ge", "1c", 0.5, 0.5, 0.5], ["Ge", "1d", 0, 0, 0.5], ["Ge", "2g", 0, 0.5, 0.8711]], "relaxed_in": "r²SCAN", "starting_structure": "a calculated one from the Alexandria database"}, "values": {"mean_charges_e": {"Sr": 1.36, "Ni": -0.37, "Rh": -0.68, "Ge": -0.23}, "charges_of_unlike_sites_e": {"Ni1": -0.18, "Ni2": -0.47}, "mean_basin_volumes_Å3": {"Sr": 17.0, "Ni": 15.5, "Rh": 20.0, "Ge": 18.7}}, "ground_state": {"method": "r²SCAN", "program": "our DFT code", "energy_above_hull_meV_per_atom": 51, "magnetic_order": "ferromagnetic", "kind_of_order_is_decided_in_this_method": false}, "notes_on_the_results": {"notes": ["The remaining notes are on the crystal's structure and ground state.", "The magnetic order is undecided, since the lowest states are too close to rank with confidence. DFT often gives a metal weak moments that the real one lacks, so this one's may not be real."]}, "run_times": {"this_property": ["Our DFT code, r²SCAN single point with Bader charges (10 atoms, 576 k-points, spin-polarised): 59 s on 16 vCPUs (AMD EPYC)."]}}